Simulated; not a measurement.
{"formula": "La3Y2TaN6", "space_group": "C2/m", "property": "band gap", "method": {"name": "HSE06, without phonons or spin–orbit coupling, but for the values that name the coupling", "program": "dft", "known_error": "In our tests HSE06 closed several narrow gaps, of up to 0.3 eV, and an optical one of 0.75 eV. A zero can also be false where the real crystal has a lower symmetry."}, "notes": ["The calculation keeps the crystal's symmetry, so it could miss a gap that needs orbitals or charges to order, or atoms to pair."], "values": {"band_gap_eV": 0.0, "band_gap_with_spin_orbit_eV": 0.0}, "structure": {"cell": {"a": 6.005, "b": 10.398, "c": 6.184, "beta": 108.72}, "sites": [["La", "2a", 0, 0, 0], ["La", "4g", 0, 0.3326, 0], ["Y", "4h", 0, 0.1668, 0.5], ["Ta", "2d", 0, 0.5, 0.5], ["N", "4i", 0.2689, 0, 0.7171], ["N", "8j", 0.2213, 0.3491, 0.7102]], "relaxed_in": "r²SCAN", "starting_structure": "a calculated one from the Alexandria database"}, "ground_state": {"method": "r²SCAN", "program": "dft", "energy_above_hull_meV_per_atom": 48, "band_gap_eV": 0.0, "band_gap_with_spin_orbit_eV": 0.0, "magnetic_order": "none"}, "notes_on_the_results": {"notes": ["When HSE06 is made self-consistent with spin–orbit coupling, there is still no gap."]}, "run_times": {"this_property": ["HSE06 single point with band energies (12 atoms, 84 k-points, bands at 8 k-points): 22 s on 16 vCPUs (AMD EPYC).", "HSE06 single point (12 atoms, 84 k-points): 21 s on 16 vCPUs (AMD EPYC).", "r²SCAN+SOC single point with band energies (12 atoms, 160 k-points, with a search for the band edges over many further k-points): 30 s on 16 vCPUs (AMD EPYC).", "HSE06+SOC single point with band energies (12 atoms, 84 k-points, bands at 3 k-points): 4.8 min on 16 vCPUs (AMD EPYC).", "Together these used 96 vCPU-minutes."]}}